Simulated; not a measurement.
{"formula": "Y3Ge7", "space_group": "Cmmm", "property": "surface energy and work function", "of": {"face": "(0 1 0)", "terminations": ["half a plane of Ge, with Y at 2.23 Å beneath it as cut", "half a plane of Ge, with YGe at 2.31 Å beneath it as cut"]}, "method": {"name": "r²SCAN on a slab", "program": "dft", "known_error": "In our r²SCAN tests, work functions were 0.2 eV too low on average and up to 0.7 (37 faces of 16 crystals), and five elements' mean surface energies within 21% of measurement; compounds' are untested."}, "notes": ["The surface stress is rough: in our test on one face of a metal, it went from 0.8 to 1.9 N/m with the mesh and the thickness.", "The cut leaves half of one plane on each side, and a face that ends in a whole plane can have very different values.", "The cut breaks 24.2 Ge–Ge (2.88 to 3.09 Å) and 24.2 Y–Ge (3.01 to 3.11 Å) bonds per nm², for the two new faces together.", "The slab's two sides differ, so its energy and stress are their means, and any pair of numbers is in the order of the terminations.", "The slab is bare and stoichiometric. A learned potential (PET-OMat) chose its cut and starting positions, from which r²SCAN relaxed it, with its middle held. A reconstruction may have been missed, and no other thickness was tried."], "caution": "Some of these results are doubtful; see the notes after them.", "values": {"mean_surface_energy_J_per_m2": 0.8, "work_function_eV": [4.84, 4.69], "mean_tensile_surface_stress_averaged_over_directions_N_per_m": 1.6, "outer_atoms_move_out_from_slab_middle_A": [{"Ge": {"least": -0.61, "greatest": 0.32}}, {"Ge": {"least": -0.09, "greatest": 0.33}}]}, "structure": {"cell": {"a": 4.017, "b": 24.998, "c": 4.121}, "sites": [["Y", "2a", 0, 0, 0], ["Y", "4i", 0, 0.1819, 0], ["Ge", "2c", 0.5, 0, 0.5], ["Ge", "4i", 0, 0.408, 0], ["Ge", "4j", 0, 0.093, 0.5], ["Ge", "4j", 0, 0.2819, 0.5]], "relaxed_in": "r²SCAN", "starting_structure": "a calculated one from the Open Quantum Materials Database", "slab": {"atoms": 20, "thickness_A": 12.5, "surface_cell": {"a": 4.12, "b": 8.03, "gamma": 90.0}}}, "ground_state": {"method": "r²SCAN", "program": "dft", "energy_above_hull_meV_per_atom": 89, "magnetic_order": "none"}, "notes_on_the_results": {"notes": ["Relaxing forms new Ge–Ge bonds of 2.64 Å in place of severed ones.", "It moves Ge atoms by up to 1.6 Å, so the values are of a face that has rearranged, and may no longer end as it was cut.", "Another cut of this face gives 0.88 J/m², as the mean of its two sides."]}, "run_times": {"this_property": ["The learned potential PET-OMat, first guess at the structure, which DFT may not use (10 atoms): 15 s on 4 vCPUs (Intel Xeon).", "The learned potential PET-OMat, screening and relaxations of candidate slabs, 4 runs (at most 112 atoms): from 35 s (1 face) to 6.3 min (15 faces) on 16 vCPUs, summing to 8.8 min.", "r²SCAN relaxation in a fixed cell, 2 runs (cell with vacuum): 21 s (10 atoms, 81 k-points, 5 steps) and 65 s (20 atoms, 45 k-points, 6 steps) on 4 vCPUs (AMD EPYC 9R45).", "r²SCAN relaxation in a fixed cell, 4 runs (cell with vacuum): from 98 s (30 atoms, 27 k-points, 5 steps) to 2.4 min (60 atoms, 15 k-points, 7 steps) on 16 vCPUs (Intel Xeon), summing to 7.7 min.", "r²SCAN single point (10 atoms, 196 k-points, cell with vacuum): 78 s on 4 vCPUs (Intel Xeon Platinum 8275CL).", "r²SCAN single point, 10 runs: from 35 s (30 atoms, 70 k-points, cell with vacuum) to 2.5 min (60 atoms, 35 k-points, cell with vacuum) on 16 vCPUs, summing to 14 min.", "Together these used 8.3 vCPU-hours.", "These runs were for 6 cuts of its faces together."]}}